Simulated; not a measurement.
{"formula": "NpHI2", "space_group": "Cm", "property": "electric field gradients and quadrupole couplings", "method": {"name": "r²SCAN+rVV10", "program": "dft", "known_error": "In our tests on 74 crystals, none a known magnet or with a U, 83 quadrupole couplings lay typically 10% from the measured ones, but small ones can be far off, and in four salts with nearly degenerate d orbitals Fe's Mössbauer splittings were mostly 1.6 to 3 times too large."}, "notes": ["The gradients are for atoms at rest. Vzz is the tensor's principal value of largest size. A coupling is the size of eQVzz/h, for the isotope's tabulated quadrupole moment Q (Stone, IAEA, INDC(NDS)-0833, 2021). A site's number counts its element's sites in the structure's order.", "Spin–orbit coupling is left out, which can move the gradients at and beside Np and I. In our tests it moved some heavy elements' by next to nothing, and Bi's in Bi₂Se₃ by over half.", "The gradients are those of the magnetic state, whose order, uneven filling of the orbitals or slight distortion can give a site a gradient or an asymmetry that the structure's symmetry forbids. Where it makes a site's atoms differ, the largest is given. An NQR line leaves out the hyperfine field of that order, which would split it.", "Our tests had no ²H.", "The remaining notes are on the crystal's structure and ground state.", "A partly filled 5f shell has several states in r²SCAN, and a calculation can end in one that is up to 0.1 eV per atom above the lowest, with another gap and another ranking of the magnetic orders.", "The ground state's moments on neptunium are the spins alone, without the orbital moments that spin–orbit coupling brings. The real moments on neptunium, and their order, may be quite different, or they may vanish.", "r²SCAN puts the filled 5f levels of neptunium too high and the empty ones too low, so the real gap may be much wider than r²SCAN's, as it was by 1.5 to 2 eV in our tests of three dioxides.", "With spin–orbit coupling a gap in r²SCAN+rVV10 is usually too narrow, so it needn't be nearer the real one than the gap without.", "r²SCAN+rVV10 can choose the wrong magnetic order, or give one to a crystal that really has none."], "values": {"sites": {"Np": {"Vzz_1e21_V_per_m2": null}, "H": {"Vzz_1e21_V_per_m2": -0.39, "asymmetry": 0.06, "isotope": "2H", "quadrupole_coupling_size_MHz": 0.027, "highest_NQR_line_MHz": 0.021}, "I1": {"Vzz_1e21_V_per_m2": 8.9, "asymmetry": 0.09, "Vzz_axis": "at 55° to the line to its nearest atom, an H", "isotope": "127I", "quadrupole_coupling_size_MHz": 148, "highest_NQR_line_MHz": 44.3}, "I2": {"Vzz_1e21_V_per_m2": 8.8, "asymmetry": 0.09, "Vzz_axis": "at 55° to the line to its nearest atom, an H", "isotope": "127I", "quadrupole_coupling_size_MHz": 146, "highest_NQR_line_MHz": 43.8}}}, "structure": {"cell": {"a": 7.096, "b": 4.082, "c": 8.118, "beta": 106.84}, "sites": [["Np", "2a", 0, 0, 0], ["H", "2a", 0.3345, 0, 0.9994], ["I", "2a", 0.5713, 0, 0.7213], ["I", "2a", 0.7559, 0, 0.2785]], "relaxed_in": "r²SCAN+rVV10", "starting_structure": "a calculated one from the Alexandria database"}, "ground_state": {"method": "r²SCAN+rVV10", "program": "dft", "energy_above_hull_meV_per_atom": 0, "magnetic_order": "antiferromagnetic", "kind_of_order_is_decided_in_this_method": false}, "notes_on_the_results": {"notes": ["In 10²¹ V/m², Vzz comes out as +13.2 (asymmetry 0.27) at Np. That isn't given as a value, since the f shell may be partly filled, and this calculation can't be relied on for which of its orbitals are filled.", "By Löwdin's projections, I1's p orbital along the axis of Vzz holds 1.69 electrons, and the two across it 1.73 each on average; I2's p orbital along the axis of Vzz holds 1.69 electrons, and the two across it 1.73 each on average. These counts move charge from anions to cations, so they compare only between sites with like neighbours, and to about 0.03 electron. In our tests an imbalance of under 0.2 electron followed the gradient poorly.", "The remaining notes are on the crystal's structure and ground state.", "The crystal's structure is within 0.1 Å of space group R3m."]}, "run_times": {"this_property": ["r²SCAN+rVV10 single point with electric field gradients (16 atoms, 96 k-points, spin-polarised): 16 min on 16 vCPUs (Intel Xeon).", "r²SCAN+rVV10 single point (16 atoms, 96 k-points, spin-polarised): 15 min on 16 vCPUs (Intel Xeon).", "Together these used 8.2 vCPU-hours."]}}